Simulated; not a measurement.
{"formula": "Y6CrGe2S14", "space_group": "P1", "property": "spontaneous polarisation and its reversal", "method": {"name": "r²SCAN, with a search for a non-polar structure from which the Berry phase could be followed, at 0 K", "program": "The DFT code, with our own scripts for that search", "known_error": "The error of these figures isn't known, since our tests against measurement counted no such run."}, "notes": ["The search went on to far references, which take a large shear, or a shift of over 1.2 Å for some atom or 0.56 Å as a root mean square.", "Of four far references that were found, DFT was given only the two that a learned potential, PET-OMat, chose after relaxing each itself. No value here is the potential's.", "References were sought only in the cell of the crystal's magnetic order. An antipolar order that needs a larger cell wasn't tried, and could lie far lower, even below the crystal.", "The remaining notes are on the crystal's structure and ground state.", "r²SCAN can choose the wrong magnetic order, or give one to a crystal that really has none."], "caution": "Some of these results are doubtful; see the notes after them.", "structure": {"cell": {"a": 5.897, "b": 9.684, "c": 9.783, "alpha": 60.57, "beta": 89.49, "gamma": 89.98}, "sites": [["Y", "1a", 0, 0, 0], ["Y", "1a", 0.0007, 0.5028, 0.9211], ["Y", "1a", 0.492, 0.6438, 0.1419], ["Y", "1a", 0.4914, 0.7239, 0.5634], ["Y", "1a", 0.4941, 0.2177, 0.64], ["Y", "1a", 0.9953, 0.0859, 0.414], ["Cr", "1a", 0.8036, 0.865, 0.7743], ["Ge", "1a", 0.4229, 0.1938, 0.1124], ["Ge", "1a", 0.9138, 0.5305, 0.4463], ["S", "1a", 0.0387, 0.1076, 0.6816], ["S", "1a", 0.0411, 0.7663, 0.6316], ["S", "1a", 0.0559, 0.7067, 0.0396], ["S", "1a", 0.2629, 0.9568, 0.2553], ["S", "1a", 0.2636, 0.3434, 0.1999], ["S", "1a", 0.2673, 0.2852, 0.8769], ["S", "1a", 0.2864, 0.5266, 0.4508], ["S", "1a", 0.5565, 0.0167, 0.52], ["S", "1a", 0.5723, 0.9601, 0.923], ["S", "1a", 0.5731, 0.6222, 0.8788], ["S", "1a", 0.7563, 0.3838, 0.3554], ["S", "1a", 0.756, 0.7674, 0.3046], ["S", "1a", 0.7545, 0.4383, 0.6818], ["S", "1a", 0.7948, 0.1974, 0.1097]], "relaxed_in": "r²SCAN", "starting_structure": "a calculated one from the Materials Project"}, "values": {"spontaneous_polarisation_μC_per_cm2": null, "switching_barrier_upper_bound_meV_per_atom": null, "polar_well_depth_upper_bound_meV_per_atom": null, "ideal_switching_field_upper_bound_MV_per_cm": null}, "ground_state": {"method": "r²SCAN", "program": "dft", "energy_above_hull_meV_per_atom": 16, "magnetic_order": "antiferromagnetic"}, "notes_on_the_results": {"notes": ["No polarisation or barrier is given. The reference is a non-polar structure halfway to the reversed crystal, but it came out with no gap, or one under 0.15 eV, which in a magnet may be a failing of the calculation. Each atom is taken straight to a nearby place of its kind in the reversed copy, so routes on which a group turns far, and most on which layers slide, aren't tried.", "Relaxed with its symmetry held, the reference has space group P-1, and came out 176 meV per atom above the crystal.", "With its own axes and origin, it has a = 5.547 Å, b = 9.75 Å, c = 9.779 Å, alpha = 116.24°, beta = 90.41° and gamma = 90.07°, with Y at 2i (0.1944, 0.8057, 0.2075), Y at 2i (0.2399, 0.361, 0.1657), Y at 2i (0.2681, 0.8419, 0.6542), Cr at 1a (0, 0, 0), Ge at 2i (0.3425, 0.3151, 0.5857), S at 1b (0, 0, 0.5), S at 1c (0, 0.5, 0), S at 1f (0.5, 0, 0.5), S at 1h (0.5, 0.5, 0.5), S at 2i (0.0543, 0.6385, 0.3827), S at 2i (0.2268, 0.1166, 0.2384), S at 2i (0.2343, 0.7631, 0.8912), S at 2i (0.241, 0.1253, 0.8802) and S at 2i (0.4627, 0.4129, 0.8292).", "Another reference, in space group P-1, lies 185 meV per atom above the crystal. It gives no polarisation, since it came out with no gap, or one under 0.15 eV, which in a magnet may be a failing of the calculation.", "The lowest reference did relax, but we give no depth for the polar well where a calculation on its route failed or is in doubt.", "A far one, in space group P-1, lies 176 meV per atom above the crystal. It gives no polarisation, since it came out with no gap, or one under 0.15 eV, which in a magnet may be a failing of the calculation.", "A far one, in space group C2/m, lies 234 meV per atom above the crystal. It gives no polarisation, since it came out with no gap, or one under 0.15 eV, which in a magnet may be a failing of the calculation.", "The remaining notes are on the crystal's structure and ground state.", "Without a U, the gap in r²SCAN of a compound with moments on an open d shell can be several times too narrow."]}, "run_times": {"this_property": ["r²SCAN relaxation, 11 runs (46 atoms, spin-polarised): from 1.7 min (3×3×3 k-mesh, 14 steps) to 8.0 min (5×5×5 k-mesh, 8 steps) on 16 vCPUs, summing to 33 min.", "r²SCAN single point, 4 runs (46 atoms, 5×5×5 k-mesh, spin-polarised): 88 s to 2.7 min each on 16 vCPUs (AMD EPYC), summing to 7.6 min.", "The learned potential PET-OMat, screening of polarisation-switching paths (46 atoms, 4 paths): 58 s on 4 vCPUs (AMD EPYC).", "Together these used 11 vCPU-hours."]}}